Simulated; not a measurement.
{"formula": "LaPO4", "space_group": "P2_1/c", "property": "the gap in a hybrid whose exact exchange follows the crystal's screening at every distance", "method": {"name": "a range-separated dielectric-dependent hybrid, starting from the crystal as relaxed in r²SCAN", "program": "dft", "run_in": "DD-RSH-CAM with spin–orbit coupling", "in_general": "DD-RSH-CAM (Chen et al., 2018, Phys. Rev. Materials 2, 073803) has full exact exchange at short range, and at long range a share 1/ε∞, by r²SCAN. Elements beyond Ni bring spin–orbit coupling, except beside some lanthanides. Zero-point motion is omitted. On 37 semiconductors without O or Cu, at measured cells, its mean error was 0.16 eV, and plain HSE06's 0.22. Many oxides' gaps are 0.5 to 1 eV too wide. The DFT code gives the permittivity, the screening and the levels. Our own scripts fit the range, and find the band edges, taking levels between the k-mesh's points from a like hybrid of shorter range."}, "notes": ["The DFT code calculated the crystal as relaxed in r²SCAN, with no atom moved, and made its orbitals self-consistent in the dielectric-dependent hybrid DD-RSH-CAM. Here its share of exact exchange falls from 100% at short range to 29.9% at long range, and the rest is PBE's. The share is half way down when two electrons are 0.33 Å apart."], "values": {"band_gap_by_DD-RSH-CAM_in_eV": 9.53, "excess_of_the_least_direct_gap_over_the_band_gap_by_DD-RSH-CAM_in_eV": 0.12, "electronic_permittivity_by_r²SCAN": 3.34, "inverse_range_of_the_screening_in_Å⁻¹": 1.44}, "structure": {"cell": {"a": 6.511, "b": 7.098, "c": 8.299, "beta": 126.42}, "sites": [["La", "4e", 0.1818, 0.16, 0.2826], ["P", "4e", 0.3078, 0.6637, 0.1953], ["O", "4e", 0.1172, 0.6694, 0.6194], ["O", "4e", 0.1959, 0.5078, 0.2507], ["O", "4e", 0.3292, 0.6074, 0.0264], ["O", "4e", 0.4187, 0.215, 0.1291]], "relaxed_in": "r²SCAN", "starting_structure": "a measured one from the Crystallography Open Database"}, "notes_on_the_results": {"notes": ["The share at long range is the inverse of the electronic permittivity, which by perturbation theory in r²SCAN is 3.34, the mean of the principal values 3.27, 3.28 and 3.49.", "The inverse range, μ = 1.44 Å⁻¹, is fitted to the screening, as calculated at 1288 wavevectors in the random-phase approximation on r²SCAN's bands.", "Band gap in DD-RSH-CAM, with spin–orbit coupling: 9.53 eV, indirect, from the zone-boundary point k = (0.5, 0, 0) to Γ. The least direct gap is 9.65 eV, at Γ. Without the coupling the band gap is the same. The change that the coupling makes was found on a coarser k-mesh. Here k is in the reciprocal axes of the conventional cell."]}, "run_times": {"this_calculation": ["r²SCAN DFPT permittivity and Born charges with their ground state (24 atoms, 36 k-points): 4.2 min on 16 vCPUs (Intel Xeon).", "RPA@r²SCAN dielectric matrix at one q-point with its ground state (24 atoms, 2 k-points, 1,287 empty bands, 150 eV screening cutoff): 47 s on 16 vCPUs (Intel Xeon).", "DD-RSH-CAM single point, 2 runs (24 atoms): 39 s (12 k-points) and 87 s (3×3×3 k-mesh) on 16 vCPUs.", "DD-RSH-CAM's screened stand-in single point with band energies, 2 runs (24 atoms): 2.6 min (3×3×3 k-mesh, bands at 8 k-points) and 3.1 min (12 k-points, bands at 7 k-points) on 16 vCPUs.", "r²SCAN+SOC single point with band energies (24 atoms, 3×3×3 k-mesh, with a search for the band edges over many further k-points): 19 min on 16 vCPUs (Intel Xeon).", "DD-RSH-CAM+SOC single point (24 atoms, 12 k-points): 5.6 min on 16 vCPUs (Intel Xeon).", "DD-RSH-CAM's screened stand-in+SOC single point with band energies (24 atoms, 12 k-points, bands at 2 k-points): 7.2 min on 16 vCPUs (Intel Xeon).", "Together these used 12 vCPU-hours."]}}